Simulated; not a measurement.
{"property": "adsorption energy", "adsorbate": "GeH4", "adsorbate_name": "germane", "adsorbate_formula": "H4Ge", "surface": "TiN(111), with a full layer of NH in the places of the next N", "series": ["Adsorption of the hydrides of Ge, As, Se and Br on TiN(111), with a full layer of NH in the places of the next N, changing the element", "Adsorption of GeH4 on NHx-ended nitrides, changing the nitride", "Adsorption of GeH4 on TiN(111), changing how the surface is ended"], "definition": "The energy of the slab with one adsorbate, less those of the relaxed clean slab and the free adsorbate, so that a negative one means binding. It has no zero-point, thermal or spin–orbit term.", "method": "Plane-wave PAW DFT, with a dipole correction and Gaussian smearing of 0.2 eV, extrapolated to none. r²SCAN+rVV10 relaxed the slabs at a cutoff of 570 eV with a shifted 2×2 mesh, and their energies are single points with a shifted 3×3 mesh. rev-vdW-DF2 and vdW-DF2 each relaxed the lowest structure and its references again, with no search of its own (so a looser form may be lower in it) and with the slab scaled to its own lattice, at 510 eV (570 for vdW-DF2). The free adsorbate is in a box, at Γ with 0.01 eV of smearing. The DFT code's cutoffs are the middle of a smooth edge, and its single points have its search for lower electronic states. The slab's runs have no spin.", "slab": "The slab was cut from the bulk crystal, with 7 atomic layers, of which 4 are Ti. The lowest 3 are held at the bulk's places. A held layer of O covers its back. Its cell has 48 Ti, 48 N, 12 H and 12 O, and one adsorbate on one side, which is 1.08 per nm².", "search": "The learned potential PET-MAD with D3 and another learned potential proposed poses from 208 starts and 48 further moves. DFT took a few steps in 8 trials, and went on to relax 4. The search was for the whole molecule, and didn't look for its reactions, whose products may lie much lower. Starts were put in contact, so a barrier may lie between the gas and a structure here.", "known_errors": "This sort of face wasn't checked against measurements. On others r²SCAN+rVV10 mostly bound small adsorbates too strongly, with mean errors of 23% for atoms, radicals and CO on bare metals, 31% for other molecules there and 41% on bare conducting compounds. Against the RPA on its own structures, on Cu, Ru, Mo and TiN, r²SCAN+rVV10 bound molecules more strongly by 0.42 eV on average (44%, in 38 cases), and atoms and radicals by 0.45 eV (12%, in 17). rev-vdW-DF2 did so by 21% and 13%. In 70 random cases, two searches that were at least as thorough as this one differed by over 0.05 eV in five (by up to 1.2 eV, or about 50%), and in a sixth only one of them found a minimum with the molecule whole. So a lower structure is missed in a few per cent or more. In 25 cases, 1.3 to 2 times the area moved the energy by 0.02 eV on average (1%), and 0.19 at most. On ten metallic faces two more held layers moved CO's and O's energies by 0.06 eV on average (2%), and by 0.13 at most.", "notes": ["The full, ordered layer is an idealised ending."], "adsorption_energy_eV": {"r²SCAN+rVV10": -0.22, "rev-vdW-DF2": -0.2, "vdW-DF2": -0.22}, "agreement": "The 3 functionals agree on the sign. They span 0.02 eV, or 9% of r²SCAN+rVV10's value.", "in_r²SCAN+rVV10": {"geometry": {"about": "A bond here is a distance within 0.4 Å of the sum of two covalent radii, or 0.3 Å with H.", "binding": "No atom of it is within bonding distance of the surface, and it has no ordinary hydrogen bond.", "pair_that_comes_nearest_to_a_bond_ang": {"adsorbate Ge to surface H": 2.99}, "height_of_its_lowest_Ge_over_the_outermost_N_ang": 3.44, "its_most_changed_bonds_free_and_adsorbed_ang": {"Ge–H": [[1.519, 1.522], [1.519, 1.522], [1.519, 1.522], [1.52, 1.522]]}, "largest_move_in_the_slab_but_for_H_ang": {"Ti": 0.01}, "shortest_distance_to_its_periodic_images_ang": 8.28}, "parts_of_the_energy_eV": {"straining_the_slab": 0.0, "straining_the_adsorbate": 0.0, "joining_the_two_in_those_shapes": -0.22}, "rVV10's_term_within_the_whole_eV": -0.16, "bader_charges_e": {"net_on_the_adsorbate's_atoms": 0.0}, "dipole_of_the_free_adsorbate_debye": 0.0, "work_function_clean_and_covered_eV": [2.49, 2.53], "vibrations": {"about": "Harmonic and unscaled. The slab is fixed. Modes against the surface are rough, and those under 100 cm⁻¹ aren't listed.", "free_per_cm": [2177, 2176, 2176, 2163, 942, 941, 822, 820, 820], "adsorbed_per_cm": [2163, 2160, 2159, 2146, 934, 934, 815, 815, 814, 136, 135], "change_of_zero_point_energy_on_adsorption_eV": 0.02}, "structure": {"about": "In Å, from the slab's nearest atom, with z along the outward normal.", "cell_ang": [[10.347, 0.0, 0.0], [-5.174, 8.961, 0.0], [0.0, 0.0, 27.0]], "adsorbate": ["Ge -0.88 -1.52 2.43", "H -1.60 -2.76 1.92", "H -1.59 -0.27 1.92", "H 0.56 -1.53 1.92", "H -0.88 -1.52 3.95"], "nearest_atoms_of_the_slab": ["H 0.00 0.00 0.00", "H -2.65 -1.53 0.00", "H 0.00 -3.06 0.00", "H -2.61 1.46 0.01", "H 2.56 -1.53 0.01", "H -2.61 -4.52 0.01", "N -0.01 -0.02 -1.01", "N -2.60 -1.52 -1.01", "N -0.01 -3.02 -1.01", "N -2.60 1.47 -1.01", "N 2.57 -1.52 -1.01", "N -2.60 -4.51 -1.01"]}}, "as_the_other_functionals_relaxed_it": {"rev-vdW-DF2": {"lattice_longer_by_percent": 0.1, "distance_from_its_Ge_to_H_ang": 3.07}, "vdW-DF2": {"lattice_longer_by_percent": 2.5, "distance_from_its_Ge_to_H_ang": 3.16}}, "orbital_levels_from_the_vacuum_eV": {"about": "An empty level within 1.2 eV of the vacuum is left out.", "r²SCAN+rVV10": {"free_adsorbate": {"highest_filled": -8.66}}}, "runs_below": "They are those on the slab with its adsorbate, and any that ran out of memory. The references' had like inputs, and are left out with their warnings. The first steps were stopped after six on purpose, which the DFT code can call a failure.", "run_times": ["relaxations with a learned potential, and not DFT (125 atoms): 16 s on one shared H100.", "search for poses with the learned potential PET-MAD-S 1.6.0 and D3 (125 atoms): 1,027 s on 16 vCPUs (AMD EPYC).", "r²SCAN+rVV10 first steps from several poses in the DFT code, 2 runs (125 atoms): 720 to 863 s each on 8 vCPUs (AMD EPYC).", "r²SCAN+rVV10 relaxation, 2 runs (125 atoms): 84 to 261 s each on 8 vCPUs (AMD EPYC).", "r²SCAN+rVV10 forces at displaced structures, for vibrations, in the DFT code (125 atoms): 2,171 s on 8 vCPUs (AMD EPYC).", "r²SCAN+rVV10 single point, 3 runs (125 atoms): 511 to 732 s each on 8 vCPUs (AMD EPYC).", "rev-vdW-DF2 relaxation (125 atoms): 150 s on 8 vCPUs (AMD EPYC).", "rev-vdW-DF2 single point (125 atoms): 120 s on 8 vCPUs (AMD EPYC).", "vdW-DF2 relaxation (125 atoms): 339 s on 8 vCPUs (AMD EPYC).", "vdW-DF2 single point (125 atoms): 138 s on 8 vCPUs (AMD EPYC)."]}